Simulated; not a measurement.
{"formula": "YBiSn2O7", "space_group": "Imma", "property": "infrared spectrum", "method": {"name": "r²SCAN, from the harmonic vibrations at Γ and the Born charges", "program": "dft", "known_error": "In our tests of r²SCAN on 200 measured infrared and Raman lines of 41 crystals, half of the frequencies were within 1.6% and nine in ten within 7%, soft ones worst, but no intensity was compared with a measurement."}, "notes": ["By symmetry, the optical modes are 6Ag + 3B1g + 6B2g + 6B3g, seen in Raman spectra alone; 13B1u + 11B2u + 11B3u, seen in infrared spectra alone; and 7Au, seen in neither.", "Only a few kinds of bond are examined in naming a mode's motion, so it may also stretch others.", "The lines are at their harmonic, transverse frequencies, and a negative one is imaginary. Stability away from Γ wasn't calculated. Intensities are areas, averaged over directions and for a mole of the formula as it's written. A relative one has the largest as 100, and is null where symmetry forbids the line. Brackets give the direction of the field that is absorbed. Only the main shares of the kinetic energy are given.", "The values leave out spin–orbit coupling.", "The remaining notes are on the crystal's structure and ground state.", "With spin–orbit coupling a gap in r²SCAN is usually too narrow, so it needn't be nearer the real one than the gap without."], "caution": "Some of these results are doubtful; see the notes after them.", "structure": {"cell": {"a": 7.397, "b": 7.455, "c": 10.526}, "sites": [["Y", "4a", 0, 0, 0], ["Bi", "4c", 0.25, 0.25, 0.25], ["Sn", "4b", 0, 0, 0.5], ["Sn", "4d", 0.25, 0.25, 0.75], ["O", "4e", 0, 0.25, 0.1158], ["O", "4e", 0, 0.25, 0.4172], ["O", "4e", 0, 0.25, 0.8344], ["O", "16j", 0.2123, 0.0432, 0.6226]], "relaxed_in": "r²SCAN", "starting_structure": "a calculated one from the Materials Project"}, "values": {"infrared_active_lines": 35, "strongest_line_cm-1": null, "as_calculated_for_the_unstable_structure": {"strongest_line_cm-1": 351, "its_intensity_km_per_mol": 1587, "total_intensity_km_per_mol": 9704, "highest_polar_longitudinal_frequency_cm-1": 705, "lines": [{"frequency_cm-1": -58, "symmetry": "B3u (∥ a)", "relative_intensity": 0, "raman_active": false, "kinetic_energy": "Bi 83%"}, {"frequency_cm-1": -41, "symmetry": "Au", "relative_intensity": null, "raman_active": false, "kinetic_energy": "Bi 75%, Y 20%"}, {"frequency_cm-1": -39, "symmetry": "B2u (∥ b)", "relative_intensity": 10, "raman_active": false, "kinetic_energy": "Bi 51%, Y 29%"}, {"frequency_cm-1": 62, "symmetry": "B1u (∥ c)", "relative_intensity": 20, "raman_active": false, "kinetic_energy": "Bi 51%, Sn 28%, O 19%"}, {"frequency_cm-1": 69, "symmetry": "B2u (∥ b)", "relative_intensity": 18, "raman_active": false, "kinetic_energy": "Y 60%, Sn 19%"}, {"frequency_cm-1": 85, "symmetry": "B3u (∥ a)", "relative_intensity": 12, "raman_active": false, "kinetic_energy": "Bi 68%, Sn 25%"}, {"frequency_cm-1": 98, "symmetry": "B1u (∥ c)", "relative_intensity": 2, "raman_active": false, "kinetic_energy": "Y 38%, Bi 30%, Sn 23%"}, {"frequency_cm-1": 101, "symmetry": "Au", "relative_intensity": null, "raman_active": false, "kinetic_energy": "Y 52%, Sn 24%, Bi 18%"}, {"frequency_cm-1": 114, "symmetry": "B3u (∥ a)", "relative_intensity": 4, "raman_active": false, "kinetic_energy": "Y 65%, Sn 18%"}, {"frequency_cm-1": 125, "symmetry": "B1u (∥ c)", "relative_intensity": 3, "raman_active": false, "kinetic_energy": "Bi 53%, Y 37%"}, {"frequency_cm-1": 152, "symmetry": "B2u (∥ b)", "relative_intensity": 1, "raman_active": false, "kinetic_energy": "Sn 84%"}, {"frequency_cm-1": 152, "symmetry": "Au", "relative_intensity": null, "raman_active": false, "kinetic_energy": "Sn 74%, O 22%"}, {"frequency_cm-1": 155, "symmetry": "B2u (∥ b)", "relative_intensity": 6, "raman_active": false, "kinetic_energy": "Y 69%"}, {"frequency_cm-1": 156, "symmetry": "B1u (∥ c)", "relative_intensity": 0, "raman_active": false, "kinetic_energy": "O 47%, Sn 32%, Y 19%"}, {"frequency_cm-1": 157, "symmetry": "B3u (∥ a)", "relative_intensity": 0, "raman_active": false, "kinetic_energy": "Sn 82%, O 17%"}, {"frequency_cm-1": 169, "symmetry": "Au", "relative_intensity": null, "raman_active": false, "kinetic_energy": "Sn 38%, O 38%, Y 21%"}, {"frequency_cm-1": 193, "symmetry": "B3u (∥ a)", "relative_intensity": 96, "raman_active": false, "kinetic_energy": "O 64%, Sn 29%"}, {"frequency_cm-1": 196, "symmetry": "B2u (∥ b)", "relative_intensity": 28, "raman_active": false, "kinetic_energy": "Sn 64%, O 30%"}, {"frequency_cm-1": 196, "symmetry": "B1u (∥ c)", "relative_intensity": 39, "raman_active": false, "kinetic_energy": "Sn 62%, O 33%"}, {"frequency_cm-1": 205, "symmetry": "B3u (∥ a)", "relative_intensity": 5, "raman_active": false, "kinetic_energy": "O 60%, Sn 39%"}, {"frequency_cm-1": 216, "symmetry": "B3g", "relative_intensity": null, "raman_active": true, "kinetic_energy": "O 100%"}, {"frequency_cm-1": 227, "symmetry": "B1g", "relative_intensity": null, "raman_active": true, "kinetic_energy": "O 100%"}, {"frequency_cm-1": 232, "symmetry": "B2g", "relative_intensity": null, "raman_active": true, "kinetic_energy": "O 100%"}, {"frequency_cm-1": 253, "symmetry": "B3u (∥ a)", "relative_intensity": 6, "raman_active": false, "kinetic_energy": "O 80%, Sn 17%"}, {"frequency_cm-1": 254, "symmetry": "B1u (∥ c)", "relative_intensity": 3, "raman_active": false, "kinetic_energy": "Sn 58%, Y 21%"}, {"frequency_cm-1": 261, "symmetry": "Au", "relative_intensity": null, "raman_active": false, "kinetic_energy": "O 81%, Sn 16%"}, {"frequency_cm-1": 271, "symmetry": "B2u (∥ b)", "relative_intensity": 4, "raman_active": false, "kinetic_energy": "O 83%"}, {"frequency_cm-1": 277, "symmetry": "B1u (∥ c)", "relative_intensity": 13, "raman_active": false, "kinetic_energy": "Sn 48%, O 22%, Y 18%"}, {"frequency_cm-1": 287, "symmetry": "B3g", "relative_intensity": null, "raman_active": true, "kinetic_energy": "O 100%"}, {"frequency_cm-1": 295, "symmetry": "Ag", "relative_intensity": null, "raman_active": true, "kinetic_energy": "O 100%"}, {"frequency_cm-1": 296, "symmetry": "B1u (∥ c)", "relative_intensity": 41, "raman_active": false, "kinetic_energy": "O 54%, Y 40%"}, {"frequency_cm-1": 298, "symmetry": "B2g", "relative_intensity": null, "raman_active": true, "kinetic_energy": "O 100%"}, {"frequency_cm-1": 299, "symmetry": "B2u (∥ b)", "relative_intensity": 2, "raman_active": false, "kinetic_energy": "O 79%"}, {"frequency_cm-1": 306, "symmetry": "B1u (∥ c)", "relative_intensity": 4, "raman_active": false, "kinetic_energy": "O 78%, Sn 17%"}, {"frequency_cm-1": 317, "symmetry": "B3u (∥ a)", "relative_intensity": 0, "raman_active": false, "kinetic_energy": "O 88%"}, {"frequency_cm-1": 333, "symmetry": "B1g", "relative_intensity": null, "raman_active": true, "kinetic_energy": "O 100%"}, {"frequency_cm-1": 334, "symmetry": "Ag", "relative_intensity": null, "raman_active": true, "kinetic_energy": "O 100%"}, {"frequency_cm-1": 346, "symmetry": "B1u (∥ c)", "relative_intensity": 33, "raman_active": false, "kinetic_energy": "O 52%, Sn 44%", "motion": "stretches Sn–O"}, {"frequency_cm-1": 351, "symmetry": "B2u (∥ b)", "relative_intensity": 100, "raman_active": false, "kinetic_energy": "O 62%, Sn 28%"}, {"frequency_cm-1": 384, "symmetry": "B3u (∥ a)", "relative_intensity": 46, "raman_active": false, "kinetic_energy": "O 62%, Sn 35%", "motion": "stretches Sn–O"}, {"frequency_cm-1": 385, "symmetry": "Au", "relative_intensity": null, "raman_active": false, "kinetic_energy": "O 53%, Sn 43%", "motion": "stretches Sn–O"}, {"frequency_cm-1": 391, "symmetry": "B2g", "relative_intensity": null, "raman_active": true, "kinetic_energy": "O 100%"}, {"frequency_cm-1": 399, "symmetry": "Ag", "relative_intensity": null, "raman_active": true, "kinetic_energy": "O 100%"}, {"frequency_cm-1": 406, "symmetry": "B3g", "relative_intensity": null, "raman_active": true, "kinetic_energy": "O 100%"}, {"frequency_cm-1": 407, "symmetry": "B2u (∥ b)", "relative_intensity": 0, "raman_active": false, "kinetic_energy": "O 88%"}, {"frequency_cm-1": 410, "symmetry": "B1u (∥ c)", "relative_intensity": 13, "raman_active": false, "kinetic_energy": "O 61%, Sn 35%", "motion": "stretches Sn–O"}, {"frequency_cm-1": 452, "symmetry": "B1u (∥ c)", "relative_intensity": 0, "raman_active": false, "kinetic_energy": "O 97%"}, {"frequency_cm-1": 481, "symmetry": "Ag", "relative_intensity": null, "raman_active": true, "kinetic_energy": "O 100%"}, {"frequency_cm-1": 491, "symmetry": "B2g", "relative_intensity": null, "raman_active": true, "kinetic_energy": "O 100%"}, {"frequency_cm-1": 510, "symmetry": "Ag", "relative_intensity": null, "raman_active": true, "kinetic_energy": "O 100%"}, {"frequency_cm-1": 529, "symmetry": "B3g", "relative_intensity": null, "raman_active": true, "kinetic_energy": "O 100%"}, {"frequency_cm-1": 540, "symmetry": "B2g", "relative_intensity": null, "raman_active": true, "kinetic_energy": "O 100%", "motion": "stretches Sn–O"}, {"frequency_cm-1": 542, "symmetry": "B1g", "relative_intensity": null, "raman_active": true, "kinetic_energy": "O 100%", "motion": "stretches Sn–O"}, {"frequency_cm-1": 549, "symmetry": "B3g", "relative_intensity": null, "raman_active": true, "kinetic_energy": "O 100%", "motion": "stretches Sn–O"}, {"frequency_cm-1": 606, "symmetry": "B2u (∥ b)", "relative_intensity": 32, "raman_active": false, "kinetic_energy": "O 94%", "motion": "stretches Sn–O"}, {"frequency_cm-1": 608, "symmetry": "B1u (∥ c)", "relative_intensity": 33, "raman_active": false, "kinetic_energy": "O 94%", "motion": "stretches Sn–O"}, {"frequency_cm-1": 616, "symmetry": "B3u (∥ a)", "relative_intensity": 35, "raman_active": false, "kinetic_energy": "O 95%", "motion": "stretches Sn–O"}, {"frequency_cm-1": 682, "symmetry": "B2u (∥ b)", "relative_intensity": 0, "raman_active": false, "kinetic_energy": "O 95%", "motion": "stretches Sn–O"}, {"frequency_cm-1": 688, "symmetry": "Au", "relative_intensity": null, "raman_active": false, "kinetic_energy": "O 95%", "motion": "stretches Sn–O"}, {"frequency_cm-1": 703, "symmetry": "B3u (∥ a)", "relative_intensity": 0, "raman_active": false, "kinetic_energy": "O 95%", "motion": "stretches Sn–O"}, {"frequency_cm-1": 729, "symmetry": "Ag", "relative_intensity": null, "raman_active": true, "kinetic_energy": "O 100%", "motion": "stretches Sn–O"}, {"frequency_cm-1": 729, "symmetry": "B3g", "relative_intensity": null, "raman_active": true, "kinetic_energy": "O 100%", "motion": "stretches Sn–O"}, {"frequency_cm-1": 737, "symmetry": "B2g", "relative_intensity": null, "raman_active": true, "kinetic_energy": "O 100%", "motion": "stretches Sn–O"}]}}, "ground_state": {"method": "r²SCAN", "program": "dft", "energy_above_hull_meV_per_atom": 9, "magnetic_order": "none"}, "notes_on_the_results": {"notes": ["The second strongest line, at 193 cm⁻¹, is 96% as strong as the strongest, so a small error could make them change places. No line or strength counts as a value, since the structure is unstable.", "The Born charges, as means over directions and each element's atoms, are 3.99 for Y, 4.88 for Bi, 4.21 for Sn and −2.47 for O. A line's dipole needn't follow from the mean Born charges, since their principal values run from 3.33 to 4.99 for Sn and from −3.43 to −2.02 for O.", "An imaginary frequency means that in r²SCAN the crystal would distort along that vibration. Moving the atoms along the vibration at 58i cm⁻¹ would lower the space group to Ima2.", "The remaining notes are on the crystal's structure and ground state.", "Without spin–orbit coupling, a wide gap in r²SCAN of an oxide of Bi is typically within about 10% of the measured edge of absorption."]}, "run_times": {"this_property": ["r²SCAN DFPT Γ-point phonons, permittivity and Born charges with their ground state (22 atoms, 3×3×3 k-mesh, further k-points of its own for the field's response): 2.2 min on 4 vCPUs (Intel Xeon 6975P-C)."]}}